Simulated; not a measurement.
{"formula": "Cr7Te8", "space_group": "C2/m", "property": "relaxed structure and formation energy", "method": {"name": "r²SCAN", "program": "dft", "known_error": "On magnetic metals in our tests, it missed measured formation enthalpies by 0.08 eV per atom and volumes by 2% on average. Its competing phases and elements may have used any of our builds. Put on one zero, their energies agreed within 0.13 meV per atom in nine of ten, but about one magnetic run in fifty ended in another state."}, "notes": ["A learned potential took the relaxation's first steps, and DFT finished it. No distortion of lower symmetry was looked for, except any that an order of spins or orbitals brings, so the crystal may be unstable against one.", "The values with spin–orbit coupling rest on a further run, with no atom moved and the spins started along c. All the others leave it out.", "The hull is built from a list of measured and predicted phases of these elements, in the same method. Most of those were relaxed by a learned potential and then loosely by DFT, which in a few left the potential's cell as it was.", "In our tests the cohesive energies of 22 transition metals missed by 0.4 eV per atom on average, and a compound carries its elements' errors in proportion.", "The states at the Fermi level are averaged over about 0.1 eV.", "A label such as Cr1 counts that element's sites, in the structure's order.", "The formation energy is relative to antiferromagnetic bcc Cr and trigonal Te.", "Our list of phases has no other structure of this formula, so none was compared.", "The relaxed crystal is itself among the listed phases, one from the Materials Project.", "r²SCAN can give a metal moments that are too large, or that the real one lacks, and can choose the wrong order.", "r²SCAN's large moments on Cr made several metals' volumes over 5% too large in our tests.", "r²SCAN puts the magnetic metals Cr, Fe and Co too low in energy beside many of their compounds, so this crystal's energy above the hull may be too high."], "values": {"formation_energy_eV_per_atom": -0.425, "energy_above_hull_meV_per_atom": 6, "cohesive_energy_eV_per_atom": 3.26, "band_gap_eV": 0.0, "states_at_fermi_level_per_eV_per_atom": 0.33, "unenhanced_sommerfeld_coefficient_mJ_per_K2_per_mol_of_atoms": 0.78, "density_g_per_cm3": 6.28, "volume_Å3_per_atom": 24.4, "magnetic_order": "ferromagnetic", "kind_of_order_is_decided_in_this_method": true, "net_moment_μB_per_formula_unit": 26.0, "formation_energy_with_spin_orbit_eV_per_atom": -0.417, "band_gap_with_spin_orbit_eV": 0.0, "states_at_fermi_level_with_spin_orbit_per_eV_per_atom": 0.33, "dimensions_of_bonding": 3, "is_polar": false, "nearest_neighbours_Å": {"Cr–Te": 2.78}, "neighbours": {"Cr1": "6 Te at 2.86 Å [CrTe₆ octahedron]", "Cr2 and Cr3": "6 Te at 2.78 to 2.91 Å and 2 Cr at 3.19 Å [CrTe₆ octahedron, angles 83 to 94°]", "Cr4": "6 Te at 2.78 to 2.92 Å [CrTe₆ octahedron, angles 86 to 96°]", "Te1": "6 Cr at 2.86 to 2.92 Å", "Te2": "5 Cr (3 at 2.78 and 2 at 2.81 Å)", "Te3": "5 Cr at 2.80 to 2.86 Å"}, "lowest_mixture_of_other_formulas": [{"formula": "Cr3Te4", "space_group": "C2/m", "share_of_atoms": 0.933, "formation_energy_eV_per_atom": -0.462, "structure_is_from": "the Materials Project"}, {"formula": "Cr", "share_of_atoms": 0.067}], "energy_above_that_mixture_meV_per_atom": 6}, "structure": {"cell": {"a": 12.739, "b": 8.154, "c": 9.458, "beta": 131.83}, "sites": [["Cr", "2a", 0, 0, 0], ["Cr", "4f", 0.25, 0.25, 0.5], ["Cr", "4h", 0, 0.2679, 0.5], ["Cr", "4i", 0.2627, 0, 0.0079], ["Te", "4i", 0.036, 0, 0.3322], ["Te", "4i", 0.4529, 0, 0.6683], ["Te", "8j", 0.2138, 0.2452, 0.168]], "relaxed_in": "r²SCAN", "before_relaxation": {"source": "a calculated one from the Alexandria database", "space_group": "C2/m", "cell": {"a": 12.515, "b": 8.166, "c": 9.393, "beta": 131.33}, "sites": [["Cr", "2a", 0, 0, 0], ["Cr", "4f", 0.25, 0.25, 0.5], ["Cr", "4h", 0, 0.2691, 0.5], ["Cr", "4i", 0.2626, 0, 0.0083], ["Te", "4i", 0.0362, 0, 0.3328], ["Te", "4i", 0.4526, 0, 0.6695], ["Te", "8j", 0.2129, 0.2459, 0.1677]]}}, "notes_on_the_results": {"notes": ["Through their 6 Te, Cr1 and Cr2 each share faces with 2 Cr, edges with 4 Cr, and corners with 12 Cr (Cr–Te–Cr 129 to 132°). Through its 6 Te, Cr3 shares faces with 2 Cr, edges with 6 Cr, and corners with 8 Cr (Cr–Te–Cr 129 to 132°). Through its 6 Te, Cr4 shares a face with 1 Cr, edges with 6 Cr, and corners with 10 Cr (Cr–Te–Cr 129 to 132°)."]}, "run_times": {"relaxation_and_ground_state": ["The learned potential PET-OMat, first guess at the structure, which DFT may not use (15 atoms): 8 s on 4 vCPUs (Intel Xeon).", "r²SCAN single point (15 atoms, 3×3×3 k-mesh, spin-polarised): 24 s on 4 vCPUs (Intel Xeon).", "r²SCAN single point, 17 runs (spin-polarised): from 8 s (15 atoms, 135 k-points, light settings) to 63 s (15 atoms, 252 k-points) on 16 vCPUs, summing to 6.7 min.", "r²SCAN relaxation, 2 runs (15 atoms, 108 k-points, spin-polarised): 17 s (5 steps) and 85 s (9 steps) on 16 vCPUs.", "r²SCAN single point with band energies, 3 runs (15 atoms, 252 k-points, spin-polarised): from 47 s (bands at 21 k-points) to 80 s (bands at 185 k-points) on 16 vCPUs (Intel Xeon), summing to 3.0 min.", "r²SCAN single point with density of states (15 atoms, 60 k-points, 480-point k-mesh for the density of states, spin-polarised): 2.7 min on 16 vCPUs (Intel Xeon).", "r²SCAN+SOC single point with density of states (15 atoms, 60 k-points, 480-point k-mesh for the density of states): 3.0 min on 16 vCPUs (Intel Xeon).", "Together these used 4.6 vCPU-hours."]}}